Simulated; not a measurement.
{"formula": "KIn(SeO4)2", "space_group": "R-3", "property": "Bader charges", "method": {"name": "r²SCAN, with Bader's analysis of the density", "program": "our DFT code", "known_error": "In our tests on over 100 crystals, our DFT code's and VASP's mean charges of an element differed by 0.01 e in the median, and by about 0.3 e at most, in perchlorates, where our DFT code's match a calculation with all the electrons."}, "notes": ["A Bader charge is not an oxidation state: in a salt it's usually smaller, and in an alloy it also counts how the atoms share the space.", "Our own script averages the atoms' charges, and gives any maximum of the density on a bond between two like atoms of a non-metal or metalloid to those atoms.", "The remaining notes are on the crystal's structure and ground state.", "The gap in r²SCAN is typically 20 to 30% too narrow, by our tests."], "values": {"mean_charges_e": {"K": 0.91, "In": 2.12, "Se": 2.98, "O": -1.12}, "mean_basin_volumes_Å3": {"K": 21.0, "In": 11.4, "Se": 8.4, "O": 16.4}}, "structure": {"cell": {"a": 5.069, "c": 24.292}, "sites": [["K", "3a", 0, 0, 0], ["In", "3b", 0, 0, 0.5], ["Se", "6c", 0, 0, 0.2425], ["O", "6c", 0, 0, 0.3089], ["O", "18f", 0.0086, 0.3125, 0.2197]], "relaxed_in": "r²SCAN", "starting_structure": "a calculated one from the Alexandria database"}, "ground_state": {"method": "r²SCAN", "program": "our DFT code", "energy_above_hull_meV_per_atom": 0, "magnetic_order": "none"}, "run_times": {"this_property": ["Our DFT code, r²SCAN single point with Bader charges (12 atoms, 242 k-points): 13 s on 4 vCPUs (AMD EPYC)."]}}